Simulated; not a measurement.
{"formula": "Ca2Ag3ZnSn4", "space_group": "P-4m2", "property": "orbital make-up of the electronic states", "method": {"name": "r²SCAN, with Löwdin's projections of the states", "program": "our DFT code", "known_error": "In our tests on 61 crystals, our DFT code and VASP agreed within 0.05 eV on a centre and 1 point on a share nine times in ten, but another choice of orbitals often changes a share by 10 to 60% of itself, and typically moves a centre by 0.1 eV, or by 0.3 for an early metal's d and 0.7 for a metal's p."}, "notes": ["Our DFT code projects the states on free atoms' orbitals, made orthogonal by Löwdin's method, and our own script averages over energy, so counts and shares are approximate.", "A shell's centre is the mean energy of the middle 80% of its filled states, over all its element's atoms, and its marks are the means around their 10% and 90% points. Its count includes its share of the bonds, so a formally empty shell has one too.", "In our tests against measurement (in arXiv:1505.05245 and arXiv:2007.11150), r²SCAN put the d states of Zn and Cd 1.6 to 3.2 eV too high.", "Energies are from the Fermi level, and states are counted down to −12 eV, or −17 for Zn 3d, Sn 5s and Sn 5p. A shell may have gaps between its marks, so its centre is a mean and needn't be a level. Weight in a distant band can pull a mark far out, and the centre too.", "Densities of states are of both spins, and are converged to about 5%, except beside narrow peaks and in dips. Those at the Fermi level are averaged over about 0.1 eV, so beside a steep edge they take in its tail.", "The rest of the states lies in shells that aren't named, such as most elements' outer s, or in no orbital, as between the atoms. Most metals' empty p shells aren't projected on, so their neighbours' counts and shares take in part of that weight.", "The empty d shell of Ca is projected on for the shares, and not for the counts.", "The d shell of Ca is wide enough to take in part of the neighbours' states, so its weight at the Fermi level can be too high.", "These states are calculated without spin–orbit coupling, which would split Sn 5p.", "The remaining notes are on the crystal's structure and ground state.", "r²SCAN puts grey tin, the reference for Sn, about 0.1 eV per atom too far below white tin, the metal (against the real difference in Mehl et al., arXiv:2010.07168). So a metal's formation energy can be about 0.1 eV too high for each Sn atom, as our fit to measured intermetallics also finds, with a wide scatter. That changes its energy above the hull only where elemental Sn is a competing phase."], "structure": {"cell": {"a": 4.402, "c": 12.343}, "sites": [["Ca", "2g", 0, 0.5, 0.2374], ["Ag", "1a", 0, 0, 0], ["Ag", "2g", 0, 0.5, 0.649], ["Zn", "1b", 0.5, 0.5, 0], ["Sn", "1c", 0.5, 0.5, 0.5], ["Sn", "1d", 0, 0, 0.5], ["Sn", "2g", 0, 0.5, 0.8652]], "relaxed_in": "r²SCAN", "starting_structure": "a calculated one from the Alexandria database"}, "values": {"filled_shells": {"Ag 4d": {"electrons_per_atom": 9.8, "centre_eV": -5.25, "lower_mark_eV": -5.9, "upper_mark_eV": -4.2}, "Zn 3d": {"electrons_per_atom": 10.0, "centre_eV": -7.39, "lower_mark_eV": -7.7, "upper_mark_eV": -7.1}, "Sn 5s": {"electrons_per_atom": 1.6, "centre_eV": -7.41, "lower_mark_eV": -9.7, "upper_mark_eV": -2.5}, "Sn 5p": {"electrons_per_atom": 3.4, "centre_eV": -2.63, "lower_mark_eV": -6.3, "upper_mark_eV": -0.5}}, "states_at_the_fermi_level_per_eV_per_atom": 0.3, "mean_states_per_eV_per_atom_in_ranges_from_the_fermi_level": {"−1.5 to 0 eV": 0.46, "−0.3 to 0 eV": 0.33, "0 to 0.3 eV": 0.26, "0 to 1.5 eV": 0.21}, "shares_at_the_fermi_level_percent": {"Sn 5p": 62, "Ca 3d": 15, "Ag 4d": 6, "Sn 5s": 6, "the rest": 11}, "states_at_the_fermi_level_per_eV_per_atom_of_its_element": {"Ca 3d": 0.22, "Ag 4d": 0.061, "Zn 3d": 0.011, "Sn 5s": 0.043, "Sn 5p": 0.46}}, "ground_state": {"method": "r²SCAN", "program": "our DFT code", "energy_above_hull_meV_per_atom": 43, "magnetic_order": "none"}, "notes_on_the_results": {"notes": ["Within 1.5 eV of the Fermi level the density of states, per eV and atom and averaged over about 0.1 eV, is highest (0.54) at −1.15 eV. Within 1.5 eV of the Fermi level it is lowest (0.14) at +1.30 eV."]}, "run_times": {"this_property": ["Our DFT code, r²SCAN single point with density of states, 2 runs (10 atoms, 192 k-points, 1,350-point k-mesh for the density of states): 34 to 36 s each on 16 vCPUs (AMD EPYC).", "Of these, the runs added for the analysis of the shells (methods run: r²SCAN) used 9.1 vCPU-minutes.", "Of these, the runs added for the analysis of the Fermi level (methods run: r²SCAN) used 9.6 vCPU-minutes.", "A calculation may also rest on runs that weren't added for it."]}}